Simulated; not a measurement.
{"formula": "ZrIrSn", "space_group": "F-43m", "property": "Mössbauer parameters", "of": {"nucleus": "119Sn"}, "method": {"name": "r²SCAN", "program": "dft", "known_error": "In our tests its isomer shifts missed 27 measured ones by 0.12 mm/s on average, and its splittings were typically a quarter off, and too large for tin(II)."}, "notes": ["The parameters are for atoms at rest. Velocities are for the γ ray of 23.87 keV.", "The isomer shift is against CaSnO₃ or SnO₂, from the density at the nucleus by a straight line that is fitted to the measured shifts of 27 sites. How well it ranks similar crystals hasn't been tested.", "The values leave out spin–orbit coupling."], "structure": {"cell": {"a": 6.363}, "sites": [["Zr", "4a", 0, 0, 0], ["Ir", "4c", 0.25, 0.25, 0.25], ["Sn", "4b", 0.5, 0.5, 0.5]], "relaxed_in": "r²SCAN", "starting_structure": "a calculated one from the Open Quantum Materials Database"}, "values": {"sites": {"Sn": {"isomer_shift_mm_per_s": 1.52, "quadrupole_splitting_mm_per_s": 0}}}, "ground_state": {"method": "r²SCAN", "program": "dft", "energy_above_hull_meV_per_atom": 14, "magnetic_order": "none"}, "notes_on_the_results": {"notes": ["By Löwdin's projections, Sn's valence shell holds 1.40 s and 3.04 p electrons. These counts move charge from anions to cations, so they compare only between sites with like neighbours, and to about 0.03 electron. In a few test crystals an s electron was worth about +3.6 mm/s of shift, and a p electron −0.4.", "The remaining notes are on the crystal's structure and ground state.", "The crystal lies 14 meV per atom above another structure of this formula, one from the Materials Project in space group P-62c."]}, "run_times": {"this_property": ["r²SCAN single point with electric field gradients, 2 runs (3 atoms): 20 s (18×18×18 k-mesh) and 38 s (25×25×25 k-mesh) on 4 vCPUs (Intel Xeon).", "r²SCAN single point (3 atoms, 15×15×15 k-mesh): 15 s on 4 vCPUs (Intel Xeon).", "Together these used 4.9 vCPU-minutes."]}}